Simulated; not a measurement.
{"formula": "TlC3ON3", "space_group": "C2/c", "property": "band gap", "method": {"name": "HSE06, without phonons or spin–orbit coupling, but for the values that name the coupling", "program": "dft", "known_error": "In our tests on 150 semiconductors to which it gave 1 to 4 eV, HSE06 missed the measured gap by 0.3 eV on average, and was up to about 1 eV too narrow in ionic ones."}, "notes": ["The change that spin–orbit coupling makes to the gap is from HSE06 made self-consistent with it.", "Coordinates of k are in the reciprocal axes of the conventional cell."], "structure": {"cell": {"a": 15.444, "b": 8.208, "c": 10.583, "beta": 130.44}, "sites": [["Tl", "8f", 0.1642, 0.0604, 0.323], ["C", "8f", 0.0335, 0.2771, 0.9332], ["C", "8f", 0.0707, 0.3409, 0.6205], ["C", "8f", 0.1218, 0.4721, 0.7328], ["O", "8f", 0.0727, 0.1714, 0.4587], ["N", "8f", 0.1211, 0.2861, 0.562], ["N", "8f", 0.1198, 0.2229, 0.9822], ["N", "8f", 0.1616, 0.4173, 0.3225]], "relaxed_in": "r²SCAN", "starting_structure": "a measured one from the Crystallography Open Database"}, "values": {"band_gap_eV": 2.85, "gap_type": "direct", "valence_top_at": "zone-boundary point k = (1, 0, 0)", "conduction_bottom_at": "zone-boundary point k = (1, 0, 0)", "least_direct_gap_eV": 2.85, "band_gap_with_spin_orbit_eV": 2.83, "least_direct_gap_with_spin_orbit_eV": 2.83}, "ground_state": {"method": "r²SCAN", "program": "dft", "energy_above_hull_meV_per_atom": 579, "band_gap_eV": 1.78, "band_gap_with_spin_orbit_eV": 1.77, "magnetic_order": "none"}, "run_times": {"this_property": ["HSE06 single point with band energies (32 atoms, 3×3×3 k-mesh, bands at 6 k-points): 29 s on 32 vCPUs (AMD EPYC).", "HSE06 single point with band energies (32 atoms, 2×2×2 k-mesh, bands at 1 k-point): 20 s on 16 vCPUs (AMD EPYC).", "HSE06+SOC single point with band energies (32 atoms, 2×2×2 k-mesh, bands at 1 k-point): 76 s on 32 vCPUs (AMD EPYC).", "Together these used 61 vCPU-minutes."]}}